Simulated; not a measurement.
{"formula": "Fr2AmF7", "space_group": "C2/c", "property": "orbital make-up of the electronic states", "method": {"name": "r²SCAN, with Löwdin's projections of the states", "program": "our DFT code", "known_error": "In our tests on 61 crystals, our DFT code and VASP agreed within 0.05 eV on a centre and 1 point on a share nine times in ten, but another choice of orbitals often changes a share by 10 to 60% of itself, and typically moves a centre by 0.1 eV, or by 0.3 for an early metal's d and 0.7 for a metal's p."}, "notes": ["Our DFT code projects the states on free atoms' orbitals, made orthogonal by Löwdin's method, and our own script averages over energy, so counts and shares are approximate.", "A shell's centre is the mean energy of the middle 80% of its filled states, over all its element's atoms, and its marks are the means around their 10% and 90% points. Its count includes its share of the bonds, so a formally empty shell has one too.", "What a shell has below the lowest energy that is counted, as in the 2s bands of N, O and F, is left out, so its count can be short.", "Energies are from the valence-band top, and states are counted down to −12 eV. A shell may have gaps between its marks, so its centre is a mean and needn't be a level. Weight in a distant band can pull a mark far out, and the centre too.", "In reality the 5f states of Am are much changed by spin–orbit coupling and by correlation, which are left out, so their figures are only a rough guide.", "The shares of the highest filled and the lowest empty state are means over any states that are degenerate with them. Those within 0.3 eV can differ, since a flatter band nearby can outweigh that state.", "The rest of the states lies in shells that aren't named, such as most elements' outer s, or in no orbital, as between the atoms. Most metals' empty p shells aren't projected on, so their neighbours' counts and shares take in part of that weight.", "The d shell of Am is wide enough to take in part of the neighbours' states, so its weight in the filled states can be too high.", "The remaining notes are on the crystal's structure and ground state.", "Nearly all the compounds of Am and Fr from which the hull is built are copies of like elements' compounds, so a missing competing phase is likelier than usual.", "A partly filled 5f shell has several states in r²SCAN, and a calculation can end in one that is up to 0.1 eV per atom above the lowest, with another gap and another ranking of the magnetic orders. In our tests against measurement, r²SCAN bound trivalent americium too weakly, by about 0.8 eV for each Am atom, and tetravalent by 0.4. So it can make americium divalent where it really isn't.", "The ground state's moments on americium are the spins alone, without the orbital moments that spin–orbit coupling brings. In trivalent americium, the usual kind, the orbital moment cancels the spin, so americium may really have no moment.", "r²SCAN puts the filled 5f levels of americium too high and the empty ones too low, so the real gap may be much wider than r²SCAN's, as it was by 1.5 to 2 eV in our tests of three dioxides.", "With spin–orbit coupling a gap in r²SCAN is usually too narrow, so it needn't be nearer the real one than the gap without.", "r²SCAN can choose the wrong magnetic order, or give one to a crystal that really has none."], "caution": "The crystal's structure or ground state is in some doubt; see the notes after the results.", "structure": {"cell": {"a": 14.57, "b": 7.347, "c": 8.26, "beta": 121.79}, "sites": [["Fr", "8f", 0.1707, 0.0189, 0.1236], ["Am", "4e", 0, 0.4619, 0.25], ["F", "4e", 0, 0.1686, 0.25], ["F", "8f", 0.0711, 0.3878, 0.0806], ["F", "8f", 0.0965, 0.3016, 0.7809], ["F", "8f", 0.1611, 0.3868, 0.4625]], "relaxed_in": "r²SCAN", "starting_structure": "a guess, made by putting other elements into another crystal's structure, with its cell estimated from like compounds, by learned potentials and a fit to DFT's volumes"}, "values": {"filled_shells": {"Am 6d": {"electrons_per_atom": 1.2, "centre_eV": -2.91, "lower_mark_eV": -4.0, "upper_mark_eV": -1.8}, "Am 5f": {"electrons_per_atom": 5.4, "centre_eV": -1.56, "lower_mark_eV": -2.9, "upper_mark_eV": -0.1}, "F 2p": {"electrons_per_atom": 5.5, "centre_eV": -1.6, "lower_mark_eV": -3.3, "upper_mark_eV": -0.4}}, "shares_within_0.3_eV_of_the_valence_band_top_percent": {"F 2p": 63, "Am 5f": 33, "the rest": 4}, "shares_within_0.3_eV_of_the_conduction_band_bottom_percent": {"Am 5f": 74, "F 2p": 23, "the rest": 3}, "shares_of_the_highest_filled_state_percent": {"F 2p": 65, "Am 5f": 30, "the rest": 5}, "shares_of_the_lowest_empty_state_percent": {"Am 5f": 76, "F 2p": 22, "the rest": 3}, "other_spins_edge_below_the_valence_band_top_eV": 0.26, "other_spins_edge_above_the_conduction_band_bottom_eV": 1.19, "top_and_bottom_have_opposite_spins": false}, "ground_state": {"method": "r²SCAN", "program": "our DFT code", "energy_above_hull_meV_per_atom": 13, "magnetic_order": "ferromagnetic", "kind_of_order_is_decided_in_this_method": false}, "notes_on_the_results": {"notes": ["The remaining notes are on the crystal's structure and ground state.", "The magnetic order is undecided, since the lowest states are too close to rank with confidence."]}, "run_times": {"this_property": ["Our DFT code, r²SCAN single point with density of states (20 atoms, 4×4×4 k-mesh, 648-point k-mesh for the density of states, spin-polarised): 3.7 min on 16 vCPUs (Intel Xeon)."]}}